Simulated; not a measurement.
{"series": "Responses to fields and strains: HfO2 with 2n Cr on cation sites and n anion vacancies, in a cell of 32 formula units, stress-free", "what_changes": "the number n", "about": "These values are gathered from the members' own records, and the series may have further members that aren't given here. A pair of members is compared in the methods that have both. The methods disagree on it if two put it in opposite orders, each by more than any stated margin, and it's otherwise too close to tell if one is within that margin. Signs are counted likewise. A percentage is null where the mean size is within the margin. Agreement between methods doesn't show that they're right.", "quantities": [{"quantity": "the polar phase's mean static permittivity", "methods_and_checks": ["DFT, for one domain at 0 K, from structures that the learned potential PET-MAD proposed. Each functional has its own relaxations. Against measurements, the static permittivity of stress-free cells in r²SCAN+rVV10 had errors of −31 to +145% (8 values) in HfO2 and its alloys and −11 to +27% (6 values) in ZrO2 and its alloys."], "members": [{"member": "n = 0 (Hf32O64)", "r²SCAN+rVV10": 20.9, "r²SCAN": 21.6, "PBEsol": 22.3, "LDA": 21.1, "HSE06": 20.8}, {"member": "n = 1 (Hf30Cr2O63)", "r²SCAN+rVV10": 20.4, "r²SCAN": 21.0, "PBEsol": 21.8, "LDA": 20.8, "HSE06": 20.3}, {"member": "n = 2 (Hf28Cr4O62)", "r²SCAN+rVV10": 20.7, "r²SCAN": 21.4, "PBEsol": 22.1, "LDA": 21.2, "HSE06": 20.7}, {"member": "n = 3 (Hf26Cr6O61)", "r²SCAN+rVV10": 21.6, "r²SCAN": 22.3, "PBEsol": 22.4, "LDA": 21.5, "HSE06": 20.9}], "agreement": {"margin": 0.2, "all methods": {"on_each_member's_sign": {"agree": 4, "disagree": 0}, "on_each_pair's_order": {"agree": 3, "disagree": 0, "too_close_to_tell": 3}}, "r²SCAN against r²SCAN+rVV10": {"on_each_member's_sign": {"agree": 4, "disagree": 0}, "on_each_pair's_order": {"agree": 5, "disagree": 0, "too_close_to_tell": 1}, "mean_difference": 0.675, "mean_absolute_difference_as_percent_of_the_mean_size": 3.2, "mean_absolute_difference_in_changes_between_members_as_percent_of_their_mean_size": 7.9}, "PBEsol against r²SCAN+rVV10": {"on_each_member's_sign": {"agree": 4, "disagree": 0}, "on_each_pair's_order": {"agree": 4, "disagree": 0, "too_close_to_tell": 2}, "mean_difference": 1.25, "mean_absolute_difference_as_percent_of_the_mean_size": 6.0, "mean_absolute_difference_in_changes_between_members_as_percent_of_their_mean_size": 47.4}, "LDA against r²SCAN+rVV10": {"on_each_member's_sign": {"agree": 4, "disagree": 0}, "on_each_pair's_order": {"agree": 5, "disagree": 0, "too_close_to_tell": 1}, "mean_difference": 0.25, "mean_absolute_difference_as_percent_of_the_mean_size": 1.4, "mean_absolute_difference_in_changes_between_members_as_percent_of_their_mean_size": 52.6}, "HSE06 against r²SCAN+rVV10": {"on_each_member's_sign": {"agree": 4, "disagree": 0}, "on_each_pair's_order": {"agree": 3, "disagree": 0, "too_close_to_tell": 3}, "mean_difference": -0.225, "mean_absolute_difference_as_percent_of_the_mean_size": 1.1, "mean_absolute_difference_in_changes_between_members_as_percent_of_their_mean_size": 55.3}}}, {"quantity": "the polar phase's e33, in C/m²", "methods_and_checks": ["DFT, for one domain at 0 K, from structures that the learned potential PET-MAD proposed. Each functional has its own relaxations. Signs are for an axis along the polarisation, as counted from the fluorite structure. This quantity wasn't checked against measurements in HfO2 or ZrO2."], "members": [{"member": "n = 0 (Hf32O64)", "r²SCAN+rVV10": -1.4, "r²SCAN": -1.27, "PBEsol": -1.34, "LDA": -1.47, "HSE06": -1.3}, {"member": "n = 1 (Hf30Cr2O63)", "r²SCAN+rVV10": -1.46, "r²SCAN": -1.37, "PBEsol": -1.38, "LDA": -1.49, "HSE06": -1.4}, {"member": "n = 2 (Hf28Cr4O62)", "r²SCAN": -1.05, "PBEsol": -1.05, "LDA": -1.18, "HSE06": -1.1}, {"member": "n = 3 (Hf26Cr6O61)", "r²SCAN": -1.72, "PBEsol": -1.52, "LDA": -1.46, "HSE06": -1.89}]}, {"quantity": "the polar phase's d33 with its plane clamped, in pm/V", "methods_and_checks": ["DFT, for one domain at 0 K, from structures that the learned potential PET-MAD proposed. Each functional has its own relaxations. Signs are for an axis along the polarisation, as counted from the fluorite structure. This quantity wasn't checked against measurements in HfO2 or ZrO2."], "members": [{"member": "n = 0 (Hf32O64)", "r²SCAN+rVV10": -3.42, "r²SCAN": -3.1, "PBEsol": -3.42, "LDA": -3.64, "HSE06": -3.11}, {"member": "n = 1 (Hf30Cr2O63)", "r²SCAN+rVV10": -3.81, "r²SCAN": -3.59, "PBEsol": -3.81, "LDA": -3.91, "HSE06": -3.67}, {"member": "n = 2 (Hf28Cr4O62)", "r²SCAN": -2.67, "PBEsol": -2.78, "LDA": -3.01, "HSE06": -2.81}, {"member": "n = 3 (Hf26Cr6O61)", "note": "Its own record lists a doubt. The polar phase's softest strain has a modulus of 41 GPa in r²SCAN+rVV10, 37 GPa in r²SCAN, 40 GPa in PBEsol, 39 GPa in LDA and 23 GPa in HSE06, so the constants d that involve it are uncertain.", "r²SCAN": -6.63, "PBEsol": -5.17, "LDA": -4.76, "HSE06": -7.71}]}, {"quantity": "the tetragonal phase's mean static permittivity", "methods_and_checks": ["DFT, for one domain at 0 K, from structures that the learned potential PET-MAD proposed. Each functional has its own relaxations. Against measurements, the static permittivity of stress-free cells in r²SCAN+rVV10 had errors of −31 to +145% (8 values) in HfO2 and its alloys and −11 to +27% (6 values) in ZrO2 and its alloys."], "members": [{"member": "n = 0 (Hf32O64)", "r²SCAN+rVV10": 79.6, "r²SCAN": 122.1, "PBEsol": 85.4, "LDA": 56.2, "HSE06": 81.3}, {"member": "n = 1 (Hf30Cr2O63)", "note": "In every method the tetragonal cell has distorted with the cell's own period, and only 38 to 57% of the Hf and Zr that could have eight bonds keep them. That can halve its permittivity.", "r²SCAN+rVV10": 61.2, "r²SCAN": 45.5, "PBEsol": 44.6, "LDA": 38.1, "HSE06": 34.4}, {"member": "n = 2 (Hf28Cr4O62)", "note": "In every method the tetragonal cell has distorted with the cell's own period, and only 38% of the Hf and Zr that could have eight bonds keep them. That can halve its permittivity. In PBEsol the tetragonal phase's gap is under 0.6 eV, where a functional's error in the gap can weigh heavily on the responses.", "r²SCAN+rVV10": 24.3, "r²SCAN": 25.5, "PBEsol": 27.0, "HSE06": 25.1}, {"member": "n = 3 (Hf26Cr6O61)", "note": "In every method the tetragonal cell has distorted with the cell's own period, and only 43 to 62% of the Hf and Zr that could have eight bonds keep them. That can halve its permittivity.", "r²SCAN+rVV10": 23.7, "r²SCAN": 24.1, "PBEsol": 29.3, "LDA": 30.3, "HSE06": 22.8}], "agreement": {"margin": 0.6, "all methods": {"on_each_member's_sign": {"agree": 4, "disagree": 0}, "on_each_pair's_order": {"agree": 5, "disagree": 1}}, "r²SCAN against r²SCAN+rVV10": {"on_each_member's_sign": {"agree": 4, "disagree": 0}, "on_each_pair's_order": {"agree": 5, "disagree": 0, "too_close_to_tell": 1}, "mean_difference": 7.1, "mean_absolute_difference_as_percent_of_the_mean_size": 31.7, "mean_absolute_difference_in_changes_between_members_as_percent_of_their_mean_size": 85.7}, "PBEsol against r²SCAN+rVV10": {"on_each_member's_sign": {"agree": 4, "disagree": 0}, "on_each_pair's_order": {"agree": 5, "disagree": 0, "too_close_to_tell": 1}, "mean_difference": -0.625, "mean_absolute_difference_as_percent_of_the_mean_size": 16.3, "mean_absolute_difference_in_changes_between_members_as_percent_of_their_mean_size": 34.3}, "HSE06 against r²SCAN+rVV10": {"on_each_member's_sign": {"agree": 4, "disagree": 0}, "on_each_pair's_order": {"agree": 5, "disagree": 0, "too_close_to_tell": 1}, "mean_difference": -6.3, "mean_absolute_difference_as_percent_of_the_mean_size": 16.0, "mean_absolute_difference_in_changes_between_members_as_percent_of_their_mean_size": 42.6}, "LDA against r²SCAN+rVV10": {"on_each_member's_sign": {"agree": 3, "disagree": 0}, "on_each_pair's_order": {"agree": 3, "disagree": 0}, "mean_difference": -13.3, "mean_absolute_difference_as_percent_of_the_mean_size": 32.3, "mean_absolute_difference_in_changes_between_members_as_percent_of_their_mean_size": 53.7}}}, {"quantity": "the monoclinic phase's mean static permittivity", "methods_and_checks": ["DFT, for one domain at 0 K, from structures that the learned potential PET-MAD proposed. Each functional has its own relaxations. Against measurements, the static permittivity of stress-free cells in r²SCAN+rVV10 had errors of −31 to +145% (8 values) in HfO2 and its alloys and −11 to +27% (6 values) in ZrO2 and its alloys."], "members": [{"member": "n = 0 (Hf32O64)", "r²SCAN+rVV10": 17.3, "r²SCAN": 17.6, "PBEsol": 18.2, "LDA": 17.5, "HSE06": 17.0}, {"member": "n = 1 (Hf30Cr2O63)", "r²SCAN+rVV10": 17.1, "r²SCAN": 17.5, "PBEsol": 18.4, "LDA": 17.4, "HSE06": 16.8}, {"member": "n = 2 (Hf28Cr4O62)", "note": "Its own record lists a doubt. In PBEsol and LDA the monoclinic phase's gap is under 0.6 eV, where a functional's error in the gap can weigh heavily on the responses.", "r²SCAN+rVV10": 16.5, "r²SCAN": 16.9, "PBEsol": 17.6, "LDA": 17.0, "HSE06": 16.3}, {"member": "n = 3 (Hf26Cr6O61)", "note": "Its own record lists a doubt. In LDA the monoclinic phase's gap is under 0.6 eV, where a functional's error in the gap can weigh heavily on the responses.", "r²SCAN+rVV10": 16.7, "r²SCAN": 17.2, "PBEsol": 18.2, "LDA": 17.6, "HSE06": 16.4}], "agreement": {"margin": 0.2, "all methods": {"on_each_member's_sign": {"agree": 4, "disagree": 0}, "on_each_pair's_order": {"agree": 2, "disagree": 0, "too_close_to_tell": 4}}, "r²SCAN against r²SCAN+rVV10": {"on_each_member's_sign": {"agree": 4, "disagree": 0}, "on_each_pair's_order": {"agree": 4, "disagree": 0, "too_close_to_tell": 2}, "mean_difference": 0.4, "mean_absolute_difference_as_percent_of_the_mean_size": 2.4, "mean_absolute_difference_in_changes_between_members_as_percent_of_their_mean_size": 21.4}, "PBEsol against r²SCAN+rVV10": {"on_each_member's_sign": {"agree": 4, "disagree": 0}, "on_each_pair's_order": {"agree": 2, "disagree": 0, "too_close_to_tell": 4}, "mean_difference": 1.2, "mean_absolute_difference_as_percent_of_the_mean_size": 7.1, "mean_absolute_difference_in_changes_between_members_as_percent_of_their_mean_size": 71.4}, "LDA against r²SCAN+rVV10": {"on_each_member's_sign": {"agree": 4, "disagree": 0}, "on_each_pair's_order": {"agree": 2, "disagree": 0, "too_close_to_tell": 4}, "mean_difference": 0.475, "mean_absolute_difference_as_percent_of_the_mean_size": 2.8, "mean_absolute_difference_in_changes_between_members_as_percent_of_their_mean_size": 82.1}, "HSE06 against r²SCAN+rVV10": {"on_each_member's_sign": {"agree": 4, "disagree": 0}, "on_each_pair's_order": {"agree": 4, "disagree": 0, "too_close_to_tell": 2}, "mean_difference": -0.275, "mean_absolute_difference_as_percent_of_the_mean_size": 1.6, "mean_absolute_difference_in_changes_between_members_as_percent_of_their_mean_size": 10.7}}}]}